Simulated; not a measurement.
{"formula": "ScZrZn4", "space_group": "F-43m", "property": "plasma frequency and Fermi velocity", "method": {"name": "r²SCAN", "program": "The DFT code and BoltzTraP2 26.3.1", "known_error": "In our tests on 28 metals, its plasma frequencies missed the measured ones by 13% in the median and were mostly too high, most of all in the magnets Fe and FeSn, at 1.7 and 2.6 times the measured."}, "notes": ["BoltzTraP2 interpolated the bands from 195 irreducible k-points. The sums over the Fermi surface are at 300 K, without spin–orbit coupling. The plasma frequency is Drude's, unscreened. All electrons are taken to have one mean free path λ, which isn't calculated. Correlations that make electrons heavier are left out.", "These are the figures of the magnetic order that is given, and can change much with that order.", "The remaining notes are on the crystal's structure and ground state.", "r²SCAN can give a metal moments that are too large, or that the real one lacks, and can choose the wrong order."], "values": {"plasma_frequency_eV": 3.99, "rms_fermi_velocity_1e5_m_per_s": 4.26, "resistivity_times_mean_free_path_1e-16_ohm_m2": 14.7, "spin_polarisation_of_current_percent": -20}, "structure": {"cell": {"a": 7.358}, "sites": [["Sc", "4a", 0, 0, 0], ["Zr", "4c", 0.25, 0.25, 0.25], ["Zn", "16e", 0.6248, 0.6248, 0.6248]], "relaxed_in": "r²SCAN", "starting_structure": "a calculated one from the Alexandria database"}, "ground_state": {"method": "r²SCAN", "program": "dft", "energy_above_hull_meV_per_atom": 39, "magnetic_order": "ferromagnetic"}, "notes_on_the_results": {"notes": ["The mean plasma frequency is 2.52 eV for the majority spin and 3.09 eV for the minority spin, which add in squares. In these sums the two spins have 0.38 and 0.18 states per eV and atom, with root-mean-square velocities of 3.26 and 5.85 × 10⁵ m/s. With one relaxation time, the current's spin polarisation is 20%, in favour of the minority spin.", "The remaining notes are on the crystal's structure and ground state.", "Another structure of this formula, one from Alexandria in space group Immm, lies 22 meV per atom below the crystal."]}, "run_times": {"this_property": ["r²SCAN single point with band energies, 2 runs (6 atoms, 1,024 k-points, spin-polarised): 36 s (bands at 84 k-points) and 43 s (bands at 35 k-points) on 4 vCPUs (Intel Xeon).", "r²SCAN single point with band energies, 3 runs (6 atoms, 1,024 k-points, spin-polarised): from 14 s (bands at 195 k-points) to 32 s (bands at 320 k-points) on 16 vCPUs (Intel Xeon), summing to 66 s.", "BoltzTraP2, band interpolation and Boltzmann transport, 3 runs (6 atoms, 11 bands): from 9 s (35 irreducible k-points) to 12 s (84 irreducible k-points) on 4 vCPUs (AMD EPYC), summing to 31 s.", "Together these used 25 vCPU-minutes."]}}